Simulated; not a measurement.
{"formula": "SnV2O7", "space_group": "Pa-3", "property": "spin–orbit splittings at the band edges", "method": {"name": "r²SCAN with spin–orbit coupling", "program": "dft", "known_error": "In our tests on 11 semiconductors with no atom heavier than tellurium, r²SCAN's split-off energies were typically 5% under the measured ones (in Carrier and Wei, arXiv:cond-mat/0403409), while its gaps are usually too narrow, and its spin splittings have had only one test against measurement (Sakano et al., arXiv:1205.3005)."}, "notes": ["The bands, and so the gap, were made self-consistent with spin–orbit coupling, with no atom moved.", "The crystal has an inversion, which with time reversal keeps every level twofold, so no band's spins are split.", "The remaining notes are on the crystal's structure and ground state.", "In our tests on thirteen oxides of pentavalent V, the gap in r²SCAN was from 13% narrower than the measured one to 30% wider, and more often wider."], "values": {"r²SCAN_gap_without_the_coupling_eV": 3.17, "r²SCAN_gap_with_the_coupling_eV": 3.16, "valence_top_at": "Γ", "conduction_bottom_at": "Γ", "valence_split_off_energy_eV": 0.006, "valence_spin_splitting_meV": 0, "valence_spin_splitting_coefficient_α_eV_Å": 0, "conduction_split_off_energy_eV": 0.012, "conduction_spin_splitting_meV": 0, "conduction_spin_splitting_coefficient_α_eV_Å": 0}, "structure": {"cell": {"a": 8.77}, "sites": [["Sn", "4a", 0, 0, 0], ["V", "8c", 0.3839, 0.3839, 0.3839], ["O", "4b", 0.5, 0.5, 0.5], ["O", "24d", 0.0616, 0.7011, 0.4033]], "relaxed_in": "r²SCAN", "starting_structure": "a calculated one from the Materials Project"}, "ground_state": {"method": "r²SCAN", "program": "dft", "energy_above_hull_meV_per_atom": 0, "magnetic_order": "none"}, "notes_on_the_results": {"notes": ["Without the coupling, the valence edge at Γ is a threefold level. With it, the edge there is fourfold, counting spins, and a twofold level lies 5.8 meV lower, which is the split-off energy.", "Without the coupling, the conduction edge at Γ is a threefold level. With it, the edge there is twofold, counting spins, and a fourfold level lies 12 meV higher, which is the split-off energy."]}, "run_times": {"this_property": ["r²SCAN+SOC single point with band energies (40 atoms, 3×3×3 k-mesh, with a search for the band edges over many further k-points): 26 s on 16 vCPUs (AMD EPYC)."]}}